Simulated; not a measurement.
{"formula": "Cu2ZnSiS4", "space_group": "Pmn2_1", "property": "the gap in a hybrid whose share of exact exchange follows the crystal's screening", "method": {"name": "a dielectric-dependent hybrid, starting from the crystal as relaxed in r²SCAN", "program": "dft", "run_in": "DD-r²SCANH with spin–orbit coupling", "in_general": "DD-r²SCANH is r²SCAN with a share 1/ε∞ of exact exchange at every range. Elements beyond Ni bring spin–orbit coupling, except beside some lanthanides. Zero-point motion, narrowing wide gaps by up to 1 eV, is omitted. Allowing for both, over 39 solids (Riemelmoser et al., 2026, Nat. Commun. 17, 8323) its mean error was 0.1 eV for gaps under 4.5 eV and 0.4 above. HSE06 rivals it only below 2 eV. The DFT code gives the permittivity and the levels, and our own scripts find the band edges among them.", "caveats": ["This hybrid has no fitted number, but its authors chose r²SCAN as its base by agreement with measured band gaps, and this crystal may have been among those compared."]}, "notes": ["The DFT code calculated the crystal as relaxed in r²SCAN, with no atom moved, in the dielectric-dependent hybrid DD-r²SCANH, which here is r²SCAN with 14.9% exact exchange at every range."], "values": {"band_gap_by_DD-r²SCANH_in_eV": 2.87, "excess_of_the_least_direct_gap_over_the_band_gap_by_DD-r²SCANH_in_eV": 0, "electronic_permittivity_by_r²SCAN": 6.69}, "structure": {"cell": {"a": 7.311, "b": 6.41, "c": 6.116}, "sites": [["Cu", "4b", 0.248, 0.1717, 0], ["Zn", "2a", 0, 0.3483, 0.4908], ["Si", "2a", 0, 0.6702, 0.9897], ["S", "2a", 0, 0.3553, 0.8738], ["S", "2a", 0, 0.6804, 0.3405], ["S", "4b", 0.2371, 0.8341, 0.8712]], "relaxed_in": "r²SCAN", "starting_structure": "a measured one from the Crystallography Open Database"}, "notes_on_the_results": {"notes": ["That share is the inverse of the electronic permittivity, which by perturbation theory in r²SCAN is 6.69, the mean of the principal values 6.44, 6.71 and 6.93.", "Band gap in DD-r²SCANH, with spin–orbit coupling: 2.87 eV, direct, at Γ. Without the coupling the band gap is 2.88 eV. The change that the coupling makes was found on a coarser k-mesh."]}, "run_times": {"this_calculation": ["r²SCAN DFPT permittivity and Born charges with their ground state (16 atoms, 54 k-points, further k-points of its own for the field's response): 36 s on 16 vCPUs (AMD EPYC).", "r²SCAN-based global hybrid single point with band energies, 2 runs (16 atoms): 53 s (3×3×3 k-mesh, bands at 3 k-points) and 1.7 min (36 k-points, bands at 2 k-points) on 16 vCPUs.", "r²SCAN+SOC single point with band energies (16 atoms, 24 k-points, with a search for the band edges over many further k-points): 3 s on one H100 GPU.", "r²SCAN-based global hybrid+SOC single point (16 atoms, 3×3×3 k-mesh): 4.0 min on 16 vCPUs (AMD EPYC).", "Together these used 1.9 vCPU-hours and 3 s of an H100."]}}